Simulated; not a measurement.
{"subject": "Segregation of F as an interstitial to the Σ3 (111)[1-10] symmetric tilt boundary of IrAl (CsCl type)", "series": ["Guests as interstitials at the Σ3 (111)[1-10] symmetric tilt boundary of IrAl (CsCl type), in which the guest changes", "F as an interstitial at the grain boundaries of IrAl (CsCl type), in which the boundary changes"], "method": "Plane-wave PAW r²SCAN, at a cutoff of 570 eV, with no spin–orbit coupling, zero-point energy or entropy. The periodic cell has 128 sites and one guest for every 0.62 nm² of the boundary, 8.5 Å from its images. Its size is fixed, and its second boundary, whose atoms are held, is 14.5 Å away. The learned potential PET-MAD proposed forms at the boundary from 49 starts. r²SCAN relaxed 6 of those forms, mostly the likeliest to be lowest. The perfect crystal, in a cell of 128 sites, was searched likewise. The potential also started the guest on the host's sites, with that atom pushed into a hole or onto the face, and in further holes. Forms that DFT found lower from those are included. Throughout, the perfect crystal included, the guest is an added atom. It may prefer another sort of site, which isn't compared here. A guest beside a vacancy wasn't tried, and a large one may lie lower there. Relaxations ran to 0.015 eV/Å, looser than the program's default, on 6 k-points with a Gaussian smearing of 0.25 eV. Each energy is a single point on 32 k-points, at a smearing of 0.15 eV, with a search for lower electronic states, extrapolated to no smearing. In those the program solves a few k-points and interpolates to the rest, which isn't its default, and the search's trials take a coarser mesh. The other cells' meshes are about as dense. The other methods are such single points on r²SCAN's lowest structures, scaled to their own volume of IrAl: PBEsol (510 eV, lengths × 0.9984) and RPBE (510 eV, lengths × 1.0128). Neighbours are an element's atoms up to 1.25 times as far as its nearest. A segregation energy is a form's energy less that of the guest's lowest form in the perfect crystal, so a negative one means that the boundary binds it. The perfect crystal's lowest form was also relaxed in r²SCAN in a cell of 432 sites. That changes its lowest energy by -0.21 eV in r²SCAN, and the segregation energies count from there. PBEsol and RPBE take r²SCAN's change. Whether the guest would dissolve or precipitate isn't tested.", "known_errors": "In our tests on 6 cases in conducting compounds, twice the area moved the lowest segregation energy by 0.03 eV on average (3% of the mean size, and at most 0.05 eV), and the change in the work of separation by 0.02 eV on average (2% of the mean size, and at most 0.03 eV). Harder searches on other potentials found a form over 0.05 eV lower, in the bulk or at the boundary, in 1 of 20 random cases, and on the faces in 1 of 20. The wider cells were of NiAl, RuAl and TiN, the searches were in those, ZrN and TaN, and neither had a silicide or an antisite. An added guest in a conducting compound has many forms. Perfect IrAl is barely stable against vacancies, and in r²SCAN slightly unstable. ", "lab_check": "Too few measurements could be compared to pass or fail our segregation energies in conducting compounds. Against the only one, a loosely measured free energy in NiAl, r²SCAN bound the guest too strongly, by 438% of the measured size.", "clean_boundary": {"method": "r²SCAN", "crystal": "CsCl type", "sigma": 3, "disorientation_deg": 60.0, "energy_J_m2": 1.556, "excess_volume_A": 0.63, "work_of_separation_J_m2": 3.53, "roomiest_hole_radius_A": 2.11, "roomiest_hole_radius_in_the_bulk_A": 1.67, "repeat_in_coincidence_cells": 1, "found_by": "A search of 949 trials on interatomic potentials, ranked by the learned PET-MAD, varied the grains' slide, the boundary's number of atoms and its repeat, at the crystal's composition. r²SCAN relaxed the lowest candidates, and this is the lowest of those that ended soundly, or the simplest that ties with it."}, "in_the_perfect_crystal": [{"form": "interstitial", "r²SCAN": {"nearest_site_of_the_clean_cell_A": 1.54, "guest_to_neighbours_A": {"Al": [1.78, 1.78], "Ir": [2.22, 2.22, 2.57, 2.57]}, "guest_Voronoi_volume_A3": 9.9, "largest_move_of_the_host_A": 0.35, "guest_Bader_charge_e": -0.99}}], "at_the_boundary": [{"form": "near a site of Ir, whose atom it has pushed into a hole, 0.4 Å from the plane", "such_places_per_nm2": 12.88, "r²SCAN": {"site_without_the_guest": {"neighbours": "7 Al at a mean 2.62 Å and 4 Ir at a mean 2.87 Å", "Voronoi_volume_A3": 14.3}, "guest_to_the_pushed_atom_A": 3.72, "guest_off_that_site_A": 1.49, "guest_to_neighbours_A": {"Al": [1.88, 2.07], "Ir": [2.34]}, "guest_Voronoi_volume_A3": 15.9, "largest_move_of_the_host_but_for_the_pushed_atom_A": 0.4, "guest_Bader_charge_e": -0.96, "segregation_energy_eV": -3.79}}, {"form": "interstitial, on the plane", "such_places_per_nm2": 38.65, "r²SCAN": {"nearest_site_of_the_clean_cell_A": 1.16, "guest_to_neighbours_A": {"Al": [1.78], "Ir": [2.31, 2.33]}, "guest_Voronoi_volume_A3": 13.1, "largest_move_of_the_host_A": 0.7, "guest_Bader_charge_e": -0.9, "segregation_energy_eV": -2.85}}], "lowest_form": {"segregation_energy_eV": {"r²SCAN": -3.79, "PBEsol": -3.47, "RPBE": -3.5}, "agreement": "The methods agree on the sign. In r²SCAN, PBEsol and RPBE the boundary binds the guest. They span 0.32 eV, or 8% of the largest."}, "cohesion": {"method": "The cell is parted at the weakest cut that was found for the clean boundary (others may be as weak) by 13 Å of vacuum, with a dipole correction, and relaxed. The change in the work of separation is the guest's energy on the faces less that in its lowest form at the boundary (Rice and Wang's measure), so a positive one strengthens it and a negative one embrittles it. This is ideal brittle parting, with no plasticity, and it matters only as far as the guest gathers there. r²SCAN relaxed 2 of the potential's forms on the faces.", "lab_check": "Too few measurements could be compared to pass or fail our changes to cohesion in conducting compounds. r²SCAN had the right sign for 0 of 2 guests that mechanical tests find to strengthen NiAl's boundaries, or for 2 of 2 with the guest left where the cut finds it. No other compound was checked.", "doubts": ["Some of these results are doubtful; see the notes after them."], "with_the_guest_in_its_lowest_form_on_or_just_under_either_face": {"form": "added, 1.2 Å beyond the outermost plane of a face", "r²SCAN": {"guest_to_neighbours_A": {"Al": [1.66]}, "largest_move_of_the_host_A": 0.19, "guest_Bader_charge_e": -0.9, "change_in_work_function_eV": 0.89, "segregation_energy_eV": -5.86}, "change_in_work_of_separation_eV_per_guest": {"r²SCAN": -2.07, "PBEsol": -2.2, "RPBE": -2.23}, "at_this_coverage": {"r²SCAN": {"J_m2": -0.53, "percent_of_the_clean_work": -15.1}}, "agreement": "The methods agree on the sign. In r²SCAN, PBEsol and RPBE it lowers the work of separation of the boundary. They span 0.16 eV, or 7% of the largest."}, "with_the_guest_left_where_that_cut_finds_it": "the same form", "notes_on_the_results": {"doubts": ["Relaxed again without the guest, the host of the lowest form on the faces ends in another form, 0.33 eV below the clean parted cell in r²SCAN. The guest's energies there count from that host. If it takes that form only once the guest has gone, they're too high by as much.", "In r²SCAN, on the faces, the cell without the guest is magnetic, which may be an artefact.", "So its faces are metastable, and the value of a guest that disturbs them is unsure by up to about 0.3 eV."]}}, "structure": {"about": "The lowest form at the boundary, relaxed in r²SCAN, in Å, from the guest outwards. The boundary is normal to z.", "cell": [[8.467, 0.0, 0.0], [4.234, 7.333, 0.0], [0.0, 0.0, 28.918]], "atoms": "F 0.00 0.00 0.00; Al -0.53 1.76 0.37; Al 1.43 0.17 -1.49; Ir -0.68 -1.30 1.83; Al 1.52 0.09 2.48; Ir -0.59 1.42 -2.61; Al 1.86 -2.47 0.46; Al -2.72 0.19 -1.65; Ir 1.57 2.67 -0.93; Al -0.58 -0.99 -3.27; Ir 1.56 2.55 1.77; Al -2.67 0.09 2.40; Ir -0.57 1.28 3.40; Ir -0.53 -3.65 0.43; Al -2.88 -2.32 0.46; Ir 1.54 -2.22 -2.59; Ir -2.68 2.58 -0.92; Al 3.63 1.13 0.46; Ir 3.62 -1.05 -0.93; Al -0.57 -3.37 -1.88; Ir -2.65 2.55 1.78; Ir -2.70 -2.21 -2.60; Al -0.57 -1.13 4.27; Ir 1.58 -2.35 3.49; Ir 1.52 0.20 -4.26; Al 1.52 2.64 -3.41; Al -0.56 -3.59 2.79; Ir 3.64 1.43 -2.60; Ir -2.71 -2.36 3.50; Ir -2.69 0.20 -4.28; Al -2.70 2.64 -3.41; Al 3.64 -1.01 -3.42; Al 1.53 2.52 4.27; Ir 3.67 1.31 3.47; Ir -4.83 -1.14 1.81; Al -0.58 1.42 -5.11; Ir 1.54 0.10 5.15; Ir -0.59 -3.46 -4.33; Al -2.66 2.52 4.27; Al 1.54 -2.24 -5.10; Ir -2.68 0.10 5.15; Ir -0.59 -1.03 -5.98; Al -0.57 1.32 5.95; Al -4.80 -3.50 -1.64; Al -2.71 -2.24 -5.11; Ir -0.57 -3.57 5.23; Al 3.64 1.41 -5.10; Al -4.78 -3.59 2.50; Al -4.80 -1.12 4.29; Al 1.55 -2.34 5.99; Ir 1.54 2.64 -5.99; Al -2.69 -2.34 6.00; Ir -0.57 -1.11 6.87; Al 1.53 0.19 -6.82; Ir -2.71 2.63 -5.99; Al 3.67 1.31 5.98; Ir -4.82 -3.46 -4.32; Al -2.70 0.19 -6.83; Ir 1.55 2.55 6.87; Al -0.58 -3.48 -6.86; Ir -4.82 -1.02 -5.99; Ir -2.68 2.55 6.87; Ir -0.58 1.40 -7.68; Al 1.54 0.11 7.71; Ir -4.80 -3.58 5.16; Ir 1.53 -2.26 -7.68; Al -2.68 0.11 7.70; Ir -4.80 -1.11 6.87; Ir -2.70 -2.26 -7.69; Al -0.57 -3.56 7.75; Ir 3.65 1.40 -7.69; Al -0.58 -1.05 -8.55; Ir -0.57 1.34 8.55; Ir 1.55 -2.33 8.56; Al -4.82 -3.48 -6.85; Al 1.53 2.62 -8.56; Ir -2.69 -2.33 8.56; Al -2.70 2.62 -8.56; Ir 3.66 1.34 8.56; Ir 1.53 0.17 -9.39; Al -0.57 -1.10 9.44; Al -4.80 -3.56 7.71; Ir -2.70 0.17 -9.39; Al -4.82 -1.05 -8.56; Al 1.54 2.56 9.44; Ir -0.58 -3.50 -9.39; Al -2.69 2.57 9.44; Al -0.58 1.39 -10.25; Ir 1.54 0.13 10.27; Ir -2.69 0.13 10.26; Al 1.53 -2.28 -10.25; Al -4.81 -1.10 9.44; Al -2.70 -2.28 -10.25; Ir -0.58 -3.54 10.27; Al 3.65 1.39 -10.25; Ir -4.82 -3.50 -9.39; Ir -0.58 -1.06 -11.07; Al -0.58 1.35 11.13; Al 1.54 -2.31 11.13; Ir 1.53 2.60 -11.07; Al -2.69 -2.31 11.13; Ir -2.70 2.60 -11.07; Al 3.66 1.35 11.13; Ir -4.81 -3.54 10.27; Ir -0.58 -1.08 11.95; Ir -4.82 -1.06 -11.07; Al 1.54 0.15 -12.06; Ir 1.54 2.58 11.95; Al -2.70 0.15 -12.06; Ir -2.69 2.58 11.95; Al -0.58 -3.52 -12.06; Ir -0.58 1.37 -12.73; Ir -4.81 -1.08 11.95; Ir 1.54 -2.30 -12.73; Al 1.54 0.15 12.94; Ir -2.70 -2.30 -12.73; Al -2.70 0.15 12.94; Ir 3.65 1.37 -12.73; Al -0.58 -3.52 12.94; Al -4.81 -3.52 -12.06; Ir -0.58 1.37 13.61; Ir 1.54 -2.30 13.61; Ir -2.70 -2.30 13.61; Al -0.58 -1.07 -14.02; Ir 3.65 1.37 13.61; Al -4.81 -3.52 12.94; Al 1.54 2.59 -14.02; Al -2.70 2.59 -14.02; Al -4.81 -1.07 -14.02"}, "run_times": ["relaxations with the learned potential PET-MAD, which propose the guest's sites, 4 runs (128 atoms): 137 to 192 s each on 16 vCPUs (AMD EPYC, Intel Xeon).", "r²SCAN relaxation, 20 runs (128 to 129 atoms): 102 to 1,217 s each on 8 vCPUs (AMD EPYC, Intel Xeon).", "r²SCAN single point, with a search for lower electronic states, in the DFT code, 3 runs (128 to 129 atoms): 34 to 51 s each on one H200.", "r²SCAN single point, with a search for lower electronic states, in the DFT code, 2 runs (128 to 129 atoms): 322 to 432 s each on 16 vCPUs (AMD EPYC).", "PBEsol stresses of the perfect crystal, for its lattice, in the DFT code (2 atoms): 8 s on 16 vCPUs (AMD EPYC).", "PBEsol single point, with a search for lower electronic states, in the DFT code, 2 runs (128 to 129 atoms): 127 to 143 s each on 16 vCPUs (AMD EPYC).", "RPBE stresses of the perfect crystal, for its lattice, in the DFT code (2 atoms): 8 s on 16 vCPUs (AMD EPYC).", "RPBE single point, with a search for lower electronic states, in the DFT code (129 atoms): 150 s on 16 vCPUs (AMD EPYC).", "RPBE single point, with a search for lower electronic states, in the DFT code, 3 runs (128 atoms): 23 to 31 s each on one H200.", "r²SCAN single point, with a search for lower electronic states, in the DFT code, 7 runs (128 to 433 atoms): 47 to 105 s each on one H100.", "PBEsol single point, with a search for lower electronic states, in the DFT code, 3 runs (128 to 129 atoms): 32 to 58 s each on one H100.", "PBEsol single point, with a search for lower electronic states, in the DFT code, 2 runs (128 atoms): 26 s each on one H200.", "RPBE single point, with a search for lower electronic states, in the DFT code, 3 runs (128 to 129 atoms): 22 to 42 s each on one H100.", "r²SCAN relaxation, 6 runs (128 to 433 atoms): 13 to 24 s each on one H100."]}